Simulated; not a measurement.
{"material": "ErPt₃ on GaN(10-10)", "family": "contacts to nitride semiconductors", "design": {"semiconductor": "GaN", "face": "(10-10)", "contact": "ErPt3"}, "name": "ErPt₃ on GaN(10-10)", "semiconductor": "GaN", "semiconductor_face": "(10-10)", "contact": "ErPt3", "contact_structure": "relaxed from COD 1524324", "contact_space_group": "Pm-3m", "spin": "none, so any magnetic order is left out", "terminating_element": null, "segregated_element": null, "method": "Periodic cells of alternating semiconductor and contact, each with two interfaces and its own orientation of the contact, which takes the strain. The learned potential PET-MAD chose each cell's endings and arrangement. Our DFT code then relaxed all but the semiconductor's middle in r²SCAN (PAW, 480 eV). A barrier joins r²SCAN's Fermi level to the bulk's HSE06 band edges through the electrostatic potential in that middle, with spin–orbit coupling in the valence edge. It and the interface energy are means of the cell's two interfaces. The interface energy is against the bulk semiconductor and the strained contact, whose strain energy is the learned potential's, at the chemical potentials given, which are in the middle of any range that is left free, and against the pure element for any added atoms. That with no reservoir has each cell at the potentials that favour it least, of those that the two crystals allow. A relaxation has settled once its forces are under 0.12 eV/Å and the next step promises under 0.03 eV, or once they are under 0.35 eV/Å and two steps have gained under 0.03 eV.", "check_against_measurements": {"summary": "This method failed its comparison with measurements on such contacts. Against published electron barriers of 13 contacts on GaN and AlN, it was 1.16 eV off (root mean square), though studies of n-type and p-type layers differ by more than that among themselves. Within one study, the difference between two contacts was 1.00 eV off, which is worse than the 0.42 eV of predicting none. AlGaN₂, BN, most compounds and interface energies are unchecked. That comparison came before the search was made to favour stoichiometric faces, and a rerun of most of its cases was still worse than predicting none. The calculated gaps of GaN and AlN are 3.15 and 5.61 eV, against a measured 3.43 (Liu et al., MRS Proceedings) and 6.02 (Physical Review B 82, 075208, 2010). So these values are this method's, and aren't known to be a real contact's.", "properties": {}}, "known_limit": "Where our DFT code holds a lanthanide's 4f shell in the core, it uses pslibrary's PAW files with an added f projector. That projector was set by agreement with VASP, so a repeat in VASP isn't wholly independent.", "notes": ["with one cell, the barrier is that of the arrangement found, and another search could give a different one", "the 4f electrons of Er are held in the core, as for a trivalent atom", "every interface is clean and at 0 K; the search lets the outer 3 to 4 Å of each crystal mix, which for a reactive metal can take up most or all of the contact, as that may be only 11 Å thick", "the search is short and can miss the lowest arrangement, and the barriers have no image lowering or band bending", "the k-mesh is shifted to leave out the zone's centre, so states at a band's very edge aren't sampled; a negative barrier means that the Fermi level lies in the band, and its size is rough", "VASP supplied the band edges' small steps from the k-mesh to the true extrema, and the spin–orbit shift", "the learned potential was given Y in place of Er", "in choosing the cells, any more or less N than a stoichiometric face has was priced at whichever end of the semiconductor's range of chemical potentials favours it least"], "electron_barrier_eV": 1.09, "hole_barrier_eV": 2.06, "hse06_band_gap_eV": 3.15, "interface_energy_J_per_m2": 1.28, "interface_energy_with_no_reservoir_J_per_m2": 2.11, "values_are": "means over the cells", "cells_without_a_result": 0, "barrier_standard_error_eV": 0.27, "barrier_standard_error_is": "from the 0.27 eV by which such a contact's cells usually scatter", "chemical_potentials_against_the_elements_eV": {"Ga": -0.65, "N": -0.65, "Er": -2.31, "Pt": -0.77}, "cells": [{"contact_face": "(100)", "contact_strains_percent": [6.5, -6.0], "area_angstrom2": 66.2, "formula": "Er16Ga64N64Pt39", "electron_barrier_eV": 1.09, "hole_barrier_eV": 2.06, "interface_energy_J_per_m2": 1.28, "rough_electron_barriers_at_the_semiconductors_upper_and_lower_faces_from_the_field_in_its_middle_eV": [1.35, 0.83], "k_mesh": [4, 4, 1], "largest_force_eV_per_angstrom": 0.078, "relaxation_settled": true, "thickest_mixed_layer_angstrom": 0.0, "contact_atoms": 55, "contact_atoms_over_3.6_angstrom_from_the_semiconductors": 40, "structure_from_the_learned_potential": {"lattice_angstrom": [[3.188, 5.194, 0.0], [-9.565, 5.194, 0.0], [-3.27, 4.156, 37.259]], "species": ["Pt", "Pt", "Pt", "Pt", "Pt", "Pt", "Pt", "Pt", "Pt", "Pt", "Pt", "Pt", "Er", "Er", "Er", "Er", "N", "Ga", "N", "Ga", "Ga", "N", "N", "Ga", "N", "N", "Ga", "Ga", "Ga", "N", "N", "Ga", "Ga", "Ga", "N", "N", "Ga", "N", "Ga", "N", "N", "N", "N", "N", "Ga", "Ga", "Ga", "Ga", "Ga", "N", "Ga", "N", "Ga", "N", "Ga", "N", "Ga", "N", "Ga", "N", "Ga", "N", "Ga", "N", "Ga", "N", "Ga", "N", "Ga", "N", "Ga", "N", "Ga", "N", "Ga", "N", "Ga", "N", "Ga", "N", "Ga", "N", "Ga", "N", "Ga", "N", "Ga", "N", "Ga", "N", "Ga", "N", "Ga", "N", "Ga", "N", "Ga", "N", "Ga", "N", "Ga", "N", "Ga", "N", "Ga", "N", "Ga", "N", "Ga", "N", "Ga", "N", "Ga", "N", "N", "Ga", "Ga", "Ga", "N", "N", "Ga", "N", "Ga", "N", "N", "Ga", "Ga", "N", "N", "N", "Ga", "Ga", "Ga", "N", "N", "Ga", "N", "N", "Ga", "Ga", "Ga", "Ga", "N", "N", "Er", "Pt", "Er", "Er", "Pt", "Er", "Pt", "Pt", "Pt", "Pt", "Pt", "Pt", "Pt", "Pt", "Pt", "Pt", "Pt", "Pt", "Pt", "Er", "Er", "Er", "Er", "Pt", "Pt", "Pt", "Pt", "Pt", "Pt", "Pt", "Pt", "Pt", "Pt", "Pt", "Pt", "Er", "Er", "Er", "Er"], "cartesian_positions_angstrom": [[-6.61, 5.091, -14.696], [0.593, 1.371, -14.686], [-2.51, 6.846, -14.631], [2.106, 3.766, -14.585], [-1.737, 2.753, -14.488], [-4.98, 7.91, -14.497], [-0.137, 5.371, -14.369], [-4.138, 3.93, -14.345], [2.097, 5.676, -12.675], [-2.243, 5.187, -12.613], [-4.957, 5.811, -12.582], [-7.876, 5.73, -12.444], [-0.032, 3.27, -12.18], [-3.15, 8.405, -12.136], [-3.239, 2.185, -12.066], [-6.374, 8.191, -11.934], [-4.8, 3.158, -10.268], [1.67, 5.252, -10.231], [-1.592, 3.15, -10.234], [-4.772, 5.219, -10.222], [-1.678, 5.152, -10.21], [1.6, 3.225, -10.179], [-4.786, 8.404, -10.161], [-7.951, 5.227, -10.086], [-0.016, 5.839, -9.319], [-3.208, 5.798, -9.189], [0.01, 2.579, -9.188], [-3.188, 7.752, -9.18], [-3.202, 2.611, -9.176], [-6.345, 5.825, -9.151], [0.009, 0.633, -9.15], [-6.373, 7.771, -9.101], [0.001, 5.201, -7.416], [-3.195, 5.189, -7.35], [-0.0, 3.245, -7.372], [-3.185, 8.413, -7.361], [-6.368, 5.178, -7.331], [-3.195, 3.23, -7.362], [-6.38, 10.39, -7.33], [-6.376, 8.435, -7.315], [-1.586, 5.825, -6.461], [1.577, 5.839, -6.453], [-7.969, 5.833, -6.427], [-4.777, 5.827, -6.423], [-1.591, 2.599, -6.44], [-1.595, 7.777, -6.43], [-7.982, 7.789, -6.421], [-4.775, 7.78, -6.416], [-1.59, 5.195, -4.602], [-1.595, 3.239, -4.608], [1.589, 5.2, -4.6], [1.592, 3.244, -4.598], [-4.781, 5.19, -4.584], [-4.783, 3.234, -4.604], [-7.97, 5.195, -4.586], [-4.78, 8.434, -4.596], [-3.188, 2.599, -3.682], [0.0, 5.836, -3.682], [0.0, 2.599, -3.682], [0.0, 0.642, -3.682], [-3.188, 7.792, -3.682], [-3.188, 5.836, -3.682], [-6.377, 7.792, -3.682], [-6.377, 5.836, -3.682], [0.0, 5.196, -1.841], [0.0, 3.239, -1.841], [0.0, 0.002, -1.841], [-6.377, 8.433, -1.841], [-3.188, 5.196, -1.841], [-3.188, 3.239, -1.841], [-6.377, 5.196, -1.841], [-3.188, 8.433, -1.841], [-1.594, 2.599, -0.92], [1.594, 5.836, -0.92], [1.594, 2.599, -0.92], [-7.971, 5.836, -0.92], [-4.783, 2.599, -0.92], [-1.594, 5.836, -0.92], [-4.783, 7.792, -0.92], [-4.783, 5.836, -0.92], [1.594, 5.196, 0.92], [1.594, 3.239, 0.92], [-7.971, 5.196, 0.92], [-4.783, 8.433, 0.92], [-1.594, 5.196, 0.92], [-1.594, 3.239, 0.92], [-4.783, 5.196, 0.92], [-4.783, 3.239, 0.92], [0.0, 2.599, 1.841], [0.0, 0.642, 1.841], [-6.377, 7.792, 1.841], [-6.377, 5.836, 1.841], [-3.188, 2.599, 1.841], [0.0, 5.836, 1.841], [-3.188, 7.792, 1.841], [-3.188, 5.836, 1.841], [0.0, 0.002, 3.682], [-6.377, 8.433, 3.682], [-6.377, 5.196, 3.682], [-3.188, 8.433, 3.682], [0.0, 5.196, 3.682], [0.0, 3.239, 3.682], [-3.188, 5.196, 3.682], [-3.188, 3.239, 3.682], [1.597, 2.595, 4.57], [-7.968, 5.834, 4.591], [-4.777, 7.788, 4.594], [-4.776, 5.83, 4.612], [-1.601, 2.599, 4.579], [1.587, 5.839, 4.601], [-4.781, 2.604, 4.611], [-1.6, 5.842, 4.614], [-7.962, 5.186, 6.422], [1.601, 3.247, 6.393], [-1.614, 3.257, 6.407], [-4.761, 5.19, 6.45], [1.572, 5.202, 6.442], [-1.606, 5.213, 6.454], [-4.766, 8.423, 6.442], [-4.778, 3.235, 6.481], [-0.001, 2.599, 7.245], [-0.001, 0.647, 7.304], [-6.382, 7.776, 7.306], [-6.356, 5.822, 7.34], [-0.031, 5.861, 7.392], [-3.163, 2.62, 7.377], [-3.193, 7.785, 7.399], [-3.189, 5.826, 7.438], [-0.034, 3.281, 9.034], [-6.427, 8.441, 9.116], [-6.342, 10.374, 9.138], [-6.347, 5.196, 9.178], [-0.088, 5.224, 9.242], [-3.195, 8.418, 9.266], [-3.057, 3.266, 9.281], [-3.184, 5.272, 9.317], [-7.945, 5.884, 9.992], [1.587, 5.714, 10.035], [1.492, 2.639, 10.019], [-1.392, 2.4, 10.036], [-4.673, 2.722, 10.164], [-4.94, 7.922, 10.202], [-4.815, 5.838, 10.286], [-1.641, 5.888, 10.41], [-7.128, 5.985, 12.119], [-4.746, 4.446, 12.189], [-2.026, 4.138, 12.218], [1.736, 5.122, 12.229], [0.18, 2.563, 12.344], [-3.176, 7.205, 12.383], [-5.513, 8.653, 12.519], [-4.264, 2.842, 14.271], [-1.784, 1.848, 14.283], [-7.48, 8.126, 14.34], [-5.149, 6.647, 14.37], [-6.656, 4.185, 14.356], [-9.012, 5.604, 14.328], [-0.225, 4.426, 14.392], [-2.697, 5.506, 14.477], [-5.483, 8.773, 16.428], [-4.677, 4.876, 16.494], [-0.678, 6.236, 16.439], [0.154, 2.357, 16.459], [-7.082, 6.175, 16.465], [-3.092, 7.514, 16.462], [-2.275, 3.569, 16.503], [1.759, 4.97, 16.388], [-7.428, 8.207, 18.502], [-6.651, 4.285, 18.553], [-2.687, 5.545, 18.53], [-1.901, 1.588, 18.518], [-5.065, 6.868, 18.533], [-4.295, 2.927, 18.52], [-0.263, 4.276, 18.511], [-9.051, 5.539, 18.537], [-5.438, 8.872, 20.643], [-4.668, 4.915, 20.622], [-0.736, 6.119, 20.562], [0.123, 2.307, 20.466], [-7.001, 6.277, 20.64], [-3.09, 7.549, 20.616], [-2.338, 3.507, 20.562], [1.716, 4.892, 20.684]]}, "structure_relaxed_in_r2scan": {"lattice_angstrom": [[3.188, 5.194, 0.0], [-9.565, 5.194, 0.0], [-3.283, 4.124, 36.912]], "species": ["Pt", "Pt", "Pt", "Pt", "Pt", "Pt", "Pt", "Pt", "Pt", "Pt", "Pt", "Pt", "Er", "Er", "Er", "Er", "N", "Ga", "N", "Ga", "Ga", "N", "N", "Ga", "N", "N", "Ga", "Ga", "Ga", "N", "N", "Ga", "Ga", "Ga", "N", "N", "Ga", "N", "Ga", "N", "N", "N", "N", "N", "Ga", "Ga", "Ga", "Ga", "Ga", "N", "Ga", "N", "Ga", "N", "Ga", "N", "Ga", "N", "Ga", "N", "Ga", "N", "Ga", "N", "Ga", "N", "Ga", "N", "Ga", "N", "Ga", "N", "Ga", "N", "Ga", "N", "Ga", "N", "Ga", "N", "Ga", "N", "Ga", "N", "Ga", "N", "Ga", "N", "Ga", "N", "Ga", "N", "Ga", "N", "Ga", "N", "Ga", "N", "Ga", "N", "Ga", "N", "Ga", "N", "Ga", "N", "Ga", "N", "Ga", "N", "Ga", "N", "Ga", "N", "N", "Ga", "Ga", "Ga", "N", "N", "Ga", "N", "Ga", "N", "N", "Ga", "Ga", "N", "N", "N", "Ga", "Ga", "Ga", "N", "N", "Ga", "N", "N", "Ga", "Ga", "Ga", "Ga", "N", "N", "Er", "Pt", "Er", "Er", "Pt", "Er", "Pt", "Pt", "Pt", "Pt", "Pt", "Pt", "Pt", "Pt", "Pt", "Pt", "Pt", "Pt", "Pt", "Er", "Er", "Er", "Er", "Pt", "Pt", "Pt", "Pt", "Pt", "Pt", "Pt", "Pt", "Pt", "Pt", "Pt", "Pt", "Er", "Er", "Er", "Er"], "cartesian_positions_angstrom": [[-6.58, 5.189, -14.596], [0.617, 1.484, -14.597], [-2.503, 6.846, -14.541], [2.104, 3.823, -14.498], [-1.763, 2.76, -14.412], [-4.963, 7.976, -14.426], [-0.132, 5.403, -14.295], [-4.167, 3.922, -14.259], [2.123, 5.722, -12.63], [-2.274, 5.138, -12.59], [-4.895, 5.886, -12.557], [-7.901, 5.747, -12.39], [-0.031, 3.301, -12.207], [-3.162, 8.449, -12.116], [-3.268, 2.17, -12.086], [-6.385, 8.187, -11.939], [-4.809, 3.178, -10.271], [1.663, 5.245, -10.231], [-1.592, 3.176, -10.219], [-4.765, 5.228, -10.22], [-1.666, 5.165, -10.201], [1.602, 3.224, -10.187], [-4.786, 8.417, -10.155], [-7.96, 5.218, -10.057], [-0.013, 5.85, -9.31], [-3.202, 5.805, -9.183], [0.009, 2.58, -9.206], [-3.189, 7.755, -9.187], [-3.201, 2.625, -9.193], [-6.341, 5.828, -9.151], [0.001, 0.638, -9.143], [-6.375, 7.772, -9.115], [0.001, 5.203, -7.42], [-3.194, 5.189, -7.352], [0.001, 3.248, -7.378], [-3.185, 8.416, -7.36], [-6.366, 5.18, -7.335], [-3.197, 3.233, -7.367], [-6.383, 10.391, -7.33], [-6.377, 8.435, -7.32], [-1.585, 5.826, -6.46], [1.575, 5.84, -6.452], [-7.968, 5.833, -6.428], [-4.776, 5.828, -6.422], [-1.591, 2.601, -6.449], [-1.594, 7.777, -6.435], [-7.983, 7.789, -6.428], [-4.776, 7.781, -6.422], [-1.59, 5.195, -4.606], [-1.595, 3.238, -4.61], [1.588, 5.2, -4.603], [1.592, 3.243, -4.599], [-4.781, 5.191, -4.587], [-4.782, 3.234, -4.604], [-7.97, 5.195, -4.59], [-4.78, 8.434, -4.596], [-3.188, 2.599, -3.682], [0.0, 5.836, -3.682], [0.0, 2.599, -3.682], [0.0, 0.642, -3.682], [-3.188, 7.792, -3.682], [-3.188, 5.836, -3.682], [-6.377, 7.792, -3.682], [-6.377, 5.836, -3.682], [0.0, 5.196, -1.841], [0.0, 3.239, -1.841], [0.0, 0.002, -1.841], [-6.377, 8.433, -1.841], [-3.188, 5.196, -1.841], [-3.188, 3.239, -1.841], [-6.377, 5.196, -1.841], [-3.188, 8.433, -1.841], [-1.594, 2.599, -0.92], [1.594, 5.836, -0.92], [1.594, 2.599, -0.92], [-7.971, 5.836, -0.92], [-4.783, 2.599, -0.92], [-1.594, 5.836, -0.92], [-4.783, 7.792, -0.92], [-4.783, 5.836, -0.92], [1.594, 5.196, 0.92], [1.594, 3.239, 0.92], [-7.971, 5.196, 0.92], [-4.783, 8.433, 0.92], [-1.594, 5.196, 0.92], [-1.594, 3.239, 0.92], [-4.783, 5.196, 0.92], [-4.783, 3.239, 0.92], [0.0, 2.599, 1.841], [0.0, 0.642, 1.841], [-6.377, 7.792, 1.841], [-6.377, 5.836, 1.841], [-3.188, 2.599, 1.841], [0.0, 5.836, 1.841], [-3.188, 7.792, 1.841], [-3.188, 5.836, 1.841], [0.0, 0.002, 3.682], [-6.377, 8.433, 3.682], [-6.377, 5.196, 3.682], [-3.188, 8.433, 3.682], [0.0, 5.196, 3.682], [0.0, 3.239, 3.682], [-3.188, 5.196, 3.682], [-3.188, 3.239, 3.682], [1.598, 2.594, 4.584], [-7.968, 5.83, 4.595], [-4.779, 7.787, 4.607], [-4.777, 5.828, 4.611], [-1.602, 2.595, 4.589], [1.588, 5.834, 4.604], [-4.781, 2.602, 4.621], [-1.598, 5.839, 4.611], [-7.966, 5.179, 6.436], [1.604, 3.235, 6.407], [-1.612, 3.246, 6.413], [-4.768, 5.186, 6.46], [1.578, 5.19, 6.457], [-1.599, 5.202, 6.459], [-4.771, 8.415, 6.453], [-4.776, 3.231, 6.485], [-0.002, 2.583, 7.266], [0.0, 0.632, 7.329], [-6.384, 7.77, 7.342], [-6.364, 5.815, 7.353], [-0.024, 5.851, 7.399], [-3.162, 2.608, 7.393], [-3.19, 7.779, 7.409], [-3.184, 5.822, 7.424], [-0.036, 3.26, 9.044], [-6.421, 8.426, 9.162], [-6.342, 10.367, 9.182], [-6.367, 5.177, 9.201], [-0.077, 5.202, 9.258], [-3.198, 8.404, 9.269], [-3.066, 3.25, 9.281], [-3.179, 5.254, 9.305], [-7.947, 5.875, 10.045], [1.587, 5.708, 10.075], [1.481, 2.648, 10.059], [-1.411, 2.404, 10.085], [-4.679, 2.711, 10.182], [-4.912, 7.853, 10.214], [-4.812, 5.82, 10.242], [-1.641, 5.877, 10.391], [-7.115, 6.065, 12.159], [-4.74, 4.51, 12.117], [-2.048, 4.225, 12.181], [1.68, 5.098, 12.267], [0.105, 2.57, 12.3], [-3.104, 7.289, 12.458], [-5.495, 8.692, 12.518], [-4.248, 2.938, 14.247], [-1.832, 1.837, 14.22], [-7.506, 8.11, 14.284], [-5.132, 6.677, 14.312], [-6.638, 4.259, 14.306], [-9.021, 5.648, 14.275], [-0.252, 4.396, 14.346], [-2.683, 5.528, 14.444], [-5.475, 8.792, 16.289], [-4.68, 4.904, 16.379], [-0.66, 6.259, 16.339], [0.154, 2.353, 16.393], [-7.076, 6.204, 16.396], [-3.076, 7.541, 16.359], [-2.268, 3.58, 16.407], [1.753, 4.98, 16.269], [-7.424, 8.236, 18.353], [-6.665, 4.285, 18.405], [-2.69, 5.561, 18.376], [-1.899, 1.608, 18.38], [-5.065, 6.892, 18.387], [-4.289, 2.956, 18.373], [-0.26, 4.296, 18.379], [-9.072, 5.532, 18.395], [-5.449, 8.848, 20.486], [-4.686, 4.914, 20.453], [-0.713, 6.163, 20.383], [0.12, 2.329, 20.327], [-7.024, 6.266, 20.392], [-3.095, 7.56, 20.389], [-2.333, 3.567, 20.356], [1.73, 4.908, 20.486]]}}], "notes_on_the_results": {"notes": ["the search could add or remove atoms at the chemical potentials given, as if from a reservoir, and the interface energy includes what that gained; had the two crystals been their only source, with pure elements left over, the same cells would give 2.11 J/m², or less if those elements reacted in turn"]}, "run_times": ["structure search with the learned potential PET-MAD (183 atoms): 905 s on 16 vCPUs (AMD EPYC).", "r²SCAN relaxation in our DFT code (183 atoms): 341 s on 16 vCPUs (Intel Xeon).", "r²SCAN single point in our DFT code (183 atoms): 1,752 s on 16 vCPUs (AMD EPYC)."]}